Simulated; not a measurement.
{"formula": "Rb2ScPuTe4", "space_group": "P2/m", "property": "magnetic ordering temperature, exchange couplings and magnons", "method": {"name": "r²SCAN+rVV10 fit to collinear orders' energies, with a classical Monte Carlo", "program": "The DFT code and UppASD 6.0.2", "known_error": "Our tests had too few crystals with such spins to give its error."}, "notes": ["These values belong to the calculated collinear order, which may well not be the real one, and another order would have others.", "The couplings are from the energies of collinear orders, with the relaxed crystal held. 16 runs were made, in cells of up to 32 atoms. The k-meshes have 18 to 48 points.", "The Curie–Weiss temperature is much rougher than an ordering temperature, and can have the wrong sign where couplings compete.", "With the same couplings, quantum spins S would have mean-field and Curie–Weiss temperatures (S + 1)/S times as large as these classical ones.", "The remaining notes are on the crystal's structure and ground state.", "A partly filled 5f shell has several states in r²SCAN, and a calculation can end in one that is up to 0.1 eV per atom above the lowest, with another gap and another ranking of the magnetic orders.", "With moments on an open 5f shell, the gap in r²SCAN+rVV10 was typically one to two thirds of HSE06's in our tests, both without spin–orbit coupling, which may narrow them.", "r²SCAN+rVV10 can choose the wrong magnetic order, or give one to a crystal that really has none."], "caution": "Some of these results are doubtful; see the notes after them.", "structure": {"cell": {"a": 7.781, "b": 4.438, "c": 8.755, "beta": 106.86}, "sites": [["Rb", "1a", 0, 0, 0], ["Rb", "1e", 0.5, 0.5, 0], ["Sc", "1f", 0, 0.5, 0.5], ["Pu", "1g", 0.5, 0, 0.5], ["Te", "2m", 0.2167, 0, 0.6937], ["Te", "2n", 0.2503, 0.5, 0.2997]], "relaxed_in": "r²SCAN+rVV10", "starting_structure": "a calculated one from the Alexandria database"}, "values": {"neel_temperature_K": null}, "ground_state": {"method": "r²SCAN+rVV10", "program": "dft", "energy_above_hull_meV_per_atom": 12, "magnetic_order": "antiferromagnetic"}, "notes_on_the_results": {"notes": ["Because of the f moments of Pu, none of the figures below is given as a value.", "They are fitted to E = −Σ J e·e over pairs of unit vectors, so a positive J favours parallel spins. There are 5 couplings, out to 9.0 Å, which take in those of longer bonds. Of the couplings, 1 is too small to tell from none, and taken as none. The fit misses the energies by 0.20 meV per spin, where those energies span 22 meV per spin. The spins are Pu 5.0 μB, by the orders' net moments. Spin–orbit coupling is left out, and the functional describes the f moments of Pu badly, so what follows may be far from the truth. One of the orders lies 4.2 meV per spin below the calculated order.", "The chief couplings in meV, each with the first atom's number of such neighbours and how their spins lie: Pu–Pu −8.5 (2 at 4.44 Å, opposed), −0.21 (2 at 7.78 Å, opposed), −6.4 (2 at 8.88 Å, parallel), −0.14 (4 at 8.96 Å, parallel).", "All of one atom's couplings add up to: Pu +4.10 meV. In such a sum each counts as positive where it favours this order. In the model, parallel spins lie 17 meV per spin above this order, with the structure held.", "Cooled in UppASD, the model ends in a spiral or canted state, 5.8 meV per spin below this order. That gain is 74.0% of the cooled state's energy. In that state the Pu–Pu pairs at 4.44 Å that are opposed in this order have a mean cosine of −0.31, and the Pu–Pu pairs at 8.88 Å that are parallel in this order have a mean cosine of −0.81.", "In a classical Monte Carlo (UppASD) the cooled state orders at 8.3 K, against 61 K in mean field. That state isn't the collinear order that was calculated. Its couplings of over a twentieth of the strongest join the spins only into chains. The Monte Carlo's figure then rests on what little holds the order together, and on the shape of the sample that was simulated, so it isn't given as a value. Whether and where the real crystal orders would also depend on quantum fluctuations and on the anisotropy, which is left out. The Curie–Weiss temperature is −119 K for these classical spins.", "The remaining notes are on the crystal's structure and ground state.", "The ground state's moments on plutonium are the spins alone, without the orbital moments that spin–orbit coupling brings. The real moments on plutonium, and their order, may be quite different, or they may vanish."]}, "run_times": {"this_property": ["r²SCAN+rVV10 single point, 16 runs (spin-polarised): from 44 s (16 atoms, 36 k-points) to 6.1 min (32 atoms, 24 k-points) on 16 vCPUs, summing to 36 min.", "UppASD, classical Heisenberg Monte Carlo temperature scan with the model's ground state (2 spins and 10 couplings per cell, supercells of some thousands of spins): 61 s on 16 vCPUs (Intel Xeon).", "Together these used 9.9 vCPU-hours."]}}